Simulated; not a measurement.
{"formula": "Ca2SiO4", "space_group": "P2_1/c", "property": "electronic permittivity and Born charges", "method": {"name": "HSE06 perturbation theory, with the ions held, on the structure from r²SCAN", "program": "dft", "known_error": "In our tests of HSE06 on 19 crystals without moments, the electronic permittivity was typically 2% from the measured one, and at worst 35% too low."}, "notes": ["The indices and the reflectance, at normal incidence, hold well below the gap and above the vibrations, and the polarisability is by Clausius and Mossotti's relation. A single permittivity is a mean over directions, and the single index and the reflectance follow from the mean electronic permittivity. The principal indices are listed lowest first, and the birefringence is their spread.", "Tensors have x along a and y in the plane of a and b, and a Born tensor is that of the atom at its site's listed position, with a row for each direction of the field. An element's sites are numbered in the structure's order.", "The structure's stability wasn't tested in HSE06.", "The remaining notes are on the crystal's structure and ground state.", "A real form can lie above another if it is made at high pressure or temperature. DFT can also misrank two forms, as r²SCAN puts rutile above anatase, and hcp Co above bcc.", "The gap in r²SCAN is typically 20 to 30% too narrow, by our tests."], "structure": {"cell": {"a": 5.505, "b": 6.738, "c": 10.385, "beta": 117.02}, "sites": [["Ca", "4e", 0.0171, 0.0024, 0.2986], ["Ca", "4e", 0.2951, 0.6562, 0.5687], ["Si", "4e", 0.3495, 0.2184, 0.5818], ["O", "4e", 0.1499, 0.1679, 0.1375], ["O", "4e", 0.2752, 0.1705, 0.9271], ["O", "4e", 0.2755, 0.5138, 0.0584], ["O", "4e", 0.3286, 0.7501, 0.3066]], "relaxed_in": "r²SCAN", "starting_structure": "a measured one from the Crystallography Open Database"}, "values": {"electronic_permittivity": 2.98, "refractive_index": 1.73, "principal_refractive_indices": [1.715, 1.724, 1.739], "birefringence": 0.024, "reflectance_below_the_gap": 0.071, "electronic_polarisability_Å3_per_formula_unit": 8.14, "electronic_permittivity_tensor": [[2.97, 0, 0], [0, 3.02, 0], [0, 0, 2.94]], "born_charges_e": [{"site": "Ca1", "mean": 2.44, "tensor": [[2.4, -0.03, -0.07], [0.04, 2.35, -0.03], [0, -0.09, 2.58]]}, {"site": "Ca2", "mean": 2.43, "tensor": [[2.38, 0.05, 0.02], [0.03, 2.67, 0.02], [-0.02, 0.05, 2.25]]}, {"site": "Si", "mean": 2.92, "tensor": [[3.02, -0.05, 0.07], [-0.04, 2.99, -0.01], [0.11, 0.02, 2.74]]}, {"site": "O1", "mean": -1.95, "tensor": [[-2.26, -0.28, 0.21], [-0.26, -1.91, 0.11], [0.26, 0.12, -1.69]]}, {"site": "O2", "mean": -1.95, "tensor": [[-1.8, 0.09, 0.12], [0.08, -1.85, -0.3], [0.06, -0.29, -2.21]]}, {"site": "O3", "mean": -1.93, "tensor": [[-1.56, 0.14, 0.03], [0.13, -2.6, 0.13], [0.03, 0.12, -1.63]]}, {"site": "O4", "mean": -1.96, "tensor": [[-2.18, -0.08, -0.39], [-0.05, -1.65, -0.09], [-0.44, -0.03, -2.04]]}]}, "measured": ["The measured refractive index is 1.73, for visible light polarised along b (assessed by Fleischer et al., U.S. Geological Survey Bulletin 1627, 1984). In this crystal's measurements the axes have been renamed where needed, so that a, b and c should be those of about 5.50, 6.75 and 10.44 Å. The papers and the calculated cell may name them otherwise.", "An index that is measured with visible or near-infrared light lies above its long-wavelength limit, and the more so the nearer the light is to the gap.", "Measured: refractive index 1.715 (β (larnite), at 589 nm).", "Measured: size of the birefringence 0.023 (larnite, at 589 nm).", "Measured: size of the birefringence 0.016 (β)."], "ground_state": {"method": "r²SCAN", "program": "dft", "energy_above_hull_meV_per_atom": 14, "magnetic_order": "none"}, "notes_on_the_results": {"notes": ["The remaining notes are on the crystal's structure and ground state.", "The crystal lies 14 meV per atom above another structure of this formula, a measured one (COD 9014595) in space group Pnma."]}, "run_times": {"this_property": ["HSE06 single point (28 atoms, 12 k-points): 58 s on 16 vCPUs (Intel Xeon).", "HSE06 DFPT permittivity and Born charges with their ground state (28 atoms, 12 k-points): 7.7 min on 16 vCPUs (Intel Xeon).", "Together these used 2.3 vCPU-hours."]}}